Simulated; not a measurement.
{"formula": "Sc6Mn2Bi", "space_group": "Immm", "property": "relaxed structure and formation energy", "method": {"name": "r²SCAN", "program": "our DFT code", "known_error": "On magnetic metals in our tests, it missed measured formation enthalpies by 0.08 eV per atom and volumes by 2% on average. Its competing phases and elements may have used any of our builds. Put on one zero, their energies agreed within 0.13 meV per atom in nine of ten, but about one magnetic run in fifty ended in another state."}, "notes": ["A learned potential took the relaxation's first steps, and DFT finished it. No distortion of lower symmetry was looked for, except any that an order of spins or orbitals brings, so the crystal may be unstable against one.", "The values with spin–orbit coupling rest on a further run, with no atom moved and the spins started along c. All the others leave it out. In our tests on six compounds, our DFT code and VASP differed by 0.01 eV per atom on average in the coupling's effect on the formation energy.", "The hull is built from a list of measured and predicted phases of these elements, in the same method. Most of those were relaxed by a learned potential and then loosely by DFT, which in a few left the potential's cell as it was.", "In our tests the cohesive energies of 22 transition metals missed by 0.4 eV per atom on average, and a compound carries its elements' errors in proportion.", "Without spin–orbit coupling, which lowers free atoms of Tl, Pb, Bi and Po, the cohesive energy is too high.", "A label such as Sc1 counts that element's sites, in the structure's order.", "Our list of phases has no other structure of this formula, so none was compared.", "r²SCAN can give a metal moments that are too large, or that the real one lacks, and can choose the wrong order."], "caution": "Some of these results are doubtful; see the notes after them.", "structure": {"cell": {"a": 9.042, "b": 9.322, "c": 9.511}, "sites": [["Sc", "8l", 0, 0.2123, 0.1897], ["Sc", "8m", 0.274, 0, 0.2425], ["Sc", "8n", 0.3099, 0.2804, 0], ["Mn", "4e", 0.1284, 0, 0], ["Mn", "4i", 0, 0, 0.3814], ["Bi", "2b", 0, 0.5, 0.5], ["Bi", "2d", 0.5, 0, 0.5]], "relaxed_in": "r²SCAN", "before_relaxation": {"source": "a calculated one from the Alexandria database", "space_group": "Immm", "cell": {"a": 9.052, "b": 9.088, "c": 9.376}, "sites": [["Sc", "8l", 0, 0.2044, 0.1888], ["Sc", "8m", 0.2701, 0, 0.2352], ["Sc", "8n", 0.3108, 0.2878, 0], ["Mn", "4e", 0.1168, 0, 0], ["Mn", "4i", 0, 0, 0.3886], ["Bi", "2b", 0, 0.5, 0.5], ["Bi", "2d", 0.5, 0, 0.5]]}}, "values": {"formation_energy_eV_per_atom": -0.199, "energy_above_hull_meV_per_atom": 84, "cohesive_energy_eV_per_atom": 3.86, "band_gap_eV": 0.0, "states_at_fermi_level_per_eV_per_atom": 0.51, "unenhanced_sommerfeld_coefficient_mJ_per_K2_per_mol_of_atoms": 1.21, "density_g_per_cm3": 4.88, "volume_Å3_per_atom": 22.27, "magnetic_order": "antiferromagnetic", "kind_of_order_is_decided_in_this_method": true, "net_moment_μB_per_formula_unit": 0.0, "formation_energy_with_spin_orbit_eV_per_atom": -0.187, "band_gap_with_spin_orbit_eV": 0.0, "states_at_fermi_level_with_spin_orbit_per_eV_per_atom": 0.51, "dimensions_of_bonding": 3, "is_polar": false, "nearest_neighbours_Å": {"Mn–Mn": 2.26, "Sc–Mn": 2.66, "Sc–Bi": 3.08}, "neighbours": {"Sc1": "3 Mn (1 at 2.69 and 2 at 2.92 Å), 9 Sc at 3.21 to 3.61 Å and 1 Bi at 3.23 Å", "Sc2": "2 Mn at 2.66 and 2.81 Å, 2 Bi at 3.08 and 3.19 Å and 8 Sc at 3.21 to 3.50 Å [distorted cuboctahedron]", "Sc3": "3 Mn (2 at 2.90 and 1 at 3.09 Å), 2 Bi at 3.13 and 3.47 Å and 9 Sc at 3.28 to 3.50 Å", "Mn1": "1 Mn at 2.32 Å, 8 Sc (2 at 2.66, 4 at 2.92 and 2 at 3.09 Å) and 1 Bi at 3.36 Å", "Mn2": "1 Mn at 2.26 Å and 8 Sc (2 at 2.69, 2 at 2.81 and 4 at 2.90 Å)", "Bi1": "8 Sc (4 at 3.08 and 4 at 3.13 Å) and 2 Mn at 3.36 Å", "Bi2": "12 Sc (4 at 3.19, 4 at 3.23 and 4 at 3.47 Å)"}, "lowest_mixture_of_other_formulas": [{"formula": "Sc6MnBi2", "space_group": "P-62m", "share_of_atoms": 0.5, "formation_energy_eV_per_atom": -0.498, "structure_is_by_analogy": true}, {"formula": "ScMn2", "space_group": "Fd-3m", "share_of_atoms": 0.25, "formation_energy_eV_per_atom": -0.138, "structure_is_by_analogy": true}, {"formula": "Sc", "share_of_atoms": 0.25}], "energy_above_that_mixture_meV_per_atom": 84}, "notes_on_the_results": {"notes": ["The states at the Fermi level are averaged over about 0.1 eV. Its bands overlap so little that this average may be what gives it most of them, so they and the Sommerfeld coefficient are only rough.", "The formation energy is relative to hcp Sc (ferromagnetic in r²SCAN, unlike the real metal; the moments lower that metal by about 40 meV per Sc atom), antiferromagnetic δ-Mn (lower in r²SCAN than its usual form) and rhombohedral Bi.", "In its magnetic order, a distortion shifts atoms by up to 0.03 Å, which is averaged out in the structure that is given.", "Any gap is under 0.05 eV, as the valence and conduction bands touch or nearly do."]}, "run_times": {"relaxation_and_ground_state": ["The learned potential PET-OMat, first guess at the structure, which DFT may not use (18 atoms): 7 s on 4 vCPUs (AMD EPYC).", "Our DFT code, r²SCAN single point (18 atoms, 3×3×3 k-mesh, spin-polarised): 50 s on 4 vCPUs (Intel Xeon).", "Our DFT code, r²SCAN single point, 31 runs (spin-polarised): from 9 s (18 atoms, 108 k-points, light settings) to 4.5 min (36 atoms, 64 k-points, light settings) on 16 vCPUs, summing to 40 min.", "Our DFT code, r²SCAN relaxation, 4 runs (spin-polarised): from 39 s to 4.6 min (both of those: 18 atoms, 96 k-points, 6 steps) on 16 vCPUs, summing to 9.0 min.", "Our DFT code, r²SCAN single point, 3 runs (18 atoms, spin-polarised, light settings): from 30 s to 44 s (both of those: 108 k-points) on 16 vCPUs (Intel Xeon), summing to 1.8 min.", "Our DFT code, r²SCAN single point with band energies (18 atoms, 6×6×6 k-mesh, bands at 171 k-points, spin-polarised): 4.7 min on 16 vCPUs (Intel Xeon).", "Our DFT code, r²SCAN single point with density of states (18 atoms, 60 k-points, 480-point k-mesh for the density of states, spin-polarised): 1.8 min on 16 vCPUs (AMD EPYC).", "Our DFT code, r²SCAN+SOC single point with density of states (18 atoms, 60 k-points, 480-point k-mesh for the density of states): 3.5 min on 16 vCPUs (AMD EPYC).", "Together these used 16 vCPU-hours."]}}